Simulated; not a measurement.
{"formula": "Y5Te", "space_group": "P4/mmm", "property": "optical response and colour of a metal", "method": {"name": "r²SCAN", "program": "dft", "known_error": "In our tests on 21 metals, its reflectance near 633 nm missed the measured one by 4 percentage points in the median, but by 19 to 28 in copper, TiN and AuAl₂, and in an earlier test by 38 in VN."}, "notes": ["The spectrum is that of independent particles, without local fields or spin–orbit coupling. The free electrons' damping isn't calculated, but taken as 0.1 eV. The transitions between bands are smeared by 0.1 eV, and their lifetimes, which would smooth peaks and dips, are left out.", "A reflectance is a flat surface's at normal incidence, and the colour is that of its mirror reflection in daylight. They and ε are means over polarisations. The film is free-standing and has that mean ε, and the sunlight is AM1.5G. The sphere is far smaller than the wavelength, and a value for a range is a mean over photon energy.", "These are the figures of the magnetic order that is given, and can change much with that order. The plasma energy and colour can be far off if the moments are false.", "The lowest plasmon is taken as the first energy at which ε₁ rises through zero with an ε₂ under 2, or under 5 if that zero is sharp. The strongest peak of energy loss can lie far higher. Over 8 eV ε₁ often grazes zero, so the plasmon can be many eV wide, and another zero could have counted. Its energy hasn't been tested against measurement.", "The remaining notes are on the crystal's structure and ground state.", "r²SCAN can give a metal moments that are too large, or that the real one lacks, and can choose the wrong order."], "values": {"unscreened_plasma_energy_of_free_electrons_eV": 1.85, "least_unscreened_plasma_energy_over_polarisations_eV": 1.67, "polarisation_of_plasmon_and_onset": "across c", "lowest_plasmon_eV": 13.32, "interband_onset_eV": null, "reflectance_percent": {"450 nm": 46, "550 nm": 46, "633 nm": 47, "650 nm": 48}, "permittivity_at_633_nm": {"ε1": 0.66, "ε2": 14}, "interband_ε2": {"0.5 eV": 45, "0.75 eV": 40, "1 eV": 35, "1.25 eV": 23, "1.5 eV": 20, "2 eV": 14, "3 eV": 8.5, "5 eV": 7.1}, "colour_CIELAB": {"L*": 74, "a*": 0, "b*": 0, "C*": 0}, "sunlight_absorbed_by_an_opaque_piece_percent": 48, "daylight_through_a_10_nm_film_percent": 32, "width_of_hyperbolic_range_eV": 0.0, "absorption_of_a_small_sphere_in_water_um2_per_um3": {"400 to 700 nm": 22, "700 to 1350 nm": 6.8}, "mean_interband_ε2_from_800_to_2500_nm": 32}, "structure": {"cell": {"a": 3.887, "c": 12.347}, "sites": [["Y", "1a", 0, 0, 0], ["Y", "2g", 0, 0, 0.3594], ["Y", "2h", 0.5, 0.5, 0.1818], ["Te", "1d", 0.5, 0.5, 0.5]], "relaxed_in": "r²SCAN", "starting_structure": "a calculated one from the Alexandria database"}, "ground_state": {"method": "r²SCAN", "program": "dft", "energy_above_hull_meV_per_atom": 109, "magnetic_order": "antiferromagnetic"}, "notes_on_the_results": {"notes": ["The free electrons' plasma energy is 1.85 eV (1.9 across c and 1.7 along c). The plasmon is given for light polarised across c, where the crystal conducts best. That polarisation's ε₁ first rises through zero at 0.23 eV, but with an ε₂ of 48 that is too damped to count as a plasmon. The lowest zero that is sharp, or has little loss, is the plasmon at 13.32 eV.", "Up to 8 eV, the mean ε₂ of the transitions between bands has local peaks of 47 at 0.6 eV and 7.8 at 5.1 eV. For light polarised across c, the ε₂ of the transitions between bands is already over 1 at 0.3 eV, the lowest energy that is looked at, so no onset is given. A clear window, in which it stays under 1 just above the plasmon, is looked for only where the plasmon lies under 5 eV.", "At 633 nm, depending on the polarisation, it reflects 45% across c and 51% along c, a contrast of 6 points.", "Between 0.5 and 5 eV, a small sphere of it in water absorbs with its most prominent peak at 4.19 eV, where its cross-section for each volume is 64 μm² per μm³ and ε is −1.3 + 5.5i for the polarisation that absorbs most. The sphere's plasmon needs ε₁ near −3.5 and a small ε₂.", "From 3.14 eV to 3.91 eV, ε₁ is negative for one polarisation and positive for another, and that is the widest of several such stretches. But to count as hyperbolic it has to be larger in size than ε₂ in both, and no such range is 0.05 eV wide. Within that stretch it comes nearest at 3.41 eV, where ε is 1.7 + 6.6i across c and −2.0 + 7.6i along c."]}, "run_times": {"this_property": ["r²SCAN single point with independent-particle optics (6 atoms, 486 k-points, 113 bands, k·p interpolation between the k-points, spin-polarised): 3.6 min on 4 vCPUs (Intel Xeon)."]}}